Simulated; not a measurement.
{"formula": "Eu3IrO7", "space_group": "Cmcm", "property": "magnetic moments under pressure", "method": {"name": "r²SCAN, from cells of slightly less and more volume with the shape and atoms relaxed, at 0 K", "program": "dft", "known_error": "In our tests of r²SCAN on three strongly magnetic metals, the net moment's fall with pressure was within 12% of the measured one in two of them, but three times too small in YFe₂, and in 29 crystals whose d ln m/d ln V was 1 or more, another meta-GGA found no magnetic order in half, and typically differed by a factor of two in the rest."}, "notes": ["The values leave out spin–orbit coupling.", "The remaining notes are on the crystal's structure and ground state.", "r²SCAN can make the volume of a compound of divalent Eu 5% too small. It also binds trivalent Eu too weakly, by about 0.6 eV for each Eu atom beyond its usual error, in our test against measurement.", "The magnetic orders were compared without spin–orbit coupling, which is strong on Ir, and can change which is lowest.", "r²SCAN can give a metal moments that are too large, or that the real one lacks, and can choose the wrong order."], "caution": "The crystal's structure or ground state is in some doubt; see the notes after the results.", "values": {"log_moment_slope_with_log_volume": 0.16, "hydrostatic_bulk_modulus_GPa": 117}, "structure": {"cell": {"a": 10.791, "b": 7.303, "c": 7.442}, "sites": [["Eu", "4a", 0, 0, 0], ["Eu", "8g", 0.2259, 0.3013, 0.25], ["Ir", "4b", 0, 0.5, 0], ["O", "4c", 0, 0.4064, 0.25], ["O", "8g", 0.1316, 0.0276, 0.25], ["O", "16h", 0.1263, 0.3146, 0.5414]], "relaxed_in": "r²SCAN", "starting_structure": "a calculated one from the Materials Project"}, "ground_state": {"method": "r²SCAN", "program": "dft", "energy_above_hull_meV_per_atom": 0, "magnetic_order": "ferrimagnetic"}, "notes_on_the_results": {"notes": ["With 2% less and more volume (steps of 0.02 in ln V), and the shape and atoms relaxed, in the same magnetic order, the pressure changes by +2.41 and −2.28 GPa, which is a bulk modulus of 117 GPa. Each 1% of volume changes a by 0.12%, b by 0.56% and c by 0.32%.", "The integral of the spin density's size, which is 1.95 μB per atom, changes by −0.30% when squeezed and by +0.33% when stretched, so d ln m/d ln V is 0.16. The net moment doesn't change.", "The remaining notes are on the crystal's structure and ground state.", "Its Eu has a moment of about 6 μB, which marks it as trivalent, or nearly so. The real trivalent ion has no moment in its ground state, since its orbital moment, which is left out here, cancels its spin. r²SCAN also puts its one empty majority-spin 4f level at or just above the Fermi level, which closes any real gap or makes it far too narrow.", "r²SCAN puts europium's filled 4f states too high, which often closes a gap, and then makes its magnetic order unreliable. In that functional the crystal's electrons nearly fill whole bands, so the real one may well be a semiconductor."]}, "run_times": {"this_property": ["r²SCAN relaxation in a fixed cell, 6 runs (22 atoms, 300 k-points, spin-polarised): from 23 s (1 step) to 3.8 min (4 steps) on 16 vCPUs, summing to 9.5 min."]}}